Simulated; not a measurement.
{"formula": "WCl6", "space_group": "R-3", "property": "relaxed structure and ground state", "method": {"name": "r²SCAN0", "program": "dft", "in_general": "The crystal is relaxed with density functional theory in a plane-wave PAW code, using r²SCAN0, a hybrid of r²SCAN with a quarter of exact exchange, with spin. DFT starts from a learned potential's guess (PET-MAD or PET-OMat) where that lies near the starting structure, and from the starting structure too where the guess goes far. A few collinear magnetic orders are tried wherever a moment survives, and the relaxation keeps the starting symmetry unless such an order lowers it. All this is at 0 K, for perfectly ordered crystals, without zero-point energy, spin–orbit coupling, a Hubbard U or long-range dispersion forces. Here r²SCAN relaxes each crystal first and searches its magnetic orders. r²SCAN0 then relaxes it again on a coarser k-mesh, and its energy is corrected to the usual mesh by the change that r²SCAN shows between the two. In HSE06, where we tested it, that leaves an error of about 2 meV per atom in an insulator, and up to 20 in a metal. Where both functionals give a crystal no moments and a gap of over 0.15 eV, and r²SCAN shows that the coarser mesh displaces its structure, that is corrected in the same way.", "caveats": ["Here k is in the reciprocal axes of the conventional cell. r²SCAN0 is meant for wide gaps. In our tests, those that it put under 5 eV were 0.8 eV too wide on average."]}, "values": {"volume_Å3_per_atom": 28.14, "density_g_per_cm3": 3.34, "formation_energy_eV_per_atom": -0.975, "band_gap_eV": 3.66, "least_direct_gap_eV": 3.75, "magnetic_order": "none"}, "structure": {"cell": {"a": 6.292, "c": 17.238}, "sites": [["W", "3a", 0, 0, 0], ["Cl", "18f", 0.007, 0.299, 0.0764]], "relaxed_in": "r²SCAN0", "starting_structure": "a measured one from the Crystallography Open Database", "before_relaxation": {"space_group": "R-3", "cell": {"a": 6.088, "c": 16.68}, "sites": [["W", "3a", 0, 0, 0], ["Cl", "18f", 0, 0.295, 0.08]]}}, "measured": ["Measured at an unlisted temperature: a = 6.088 Å and c = 16.680 Å (Recueil des Travaux Chimiques des Pays-Bas et de la Belgique 62, 197, 1943; COD 1537510). Cells that old were often given in kX units, and so may be 0.2% too short. The relaxed volume is 10.4% larger. In the measured cell, the relaxed fractional coordinates put every atom within 0.08 Å of its measured place."], "notes_on_the_results": {"notes": ["Relaxed WCl₆: space group R-3, 7 atoms in the primitive cell, 28.14 Å³ per atom, 3.34 g/cm³", "Neighbours: W has 6 Cl at 2.28 Å [WCl₆ octahedron]. Cl has 1 W at 2.28 Å.", "The strongest bonds, judged by their lengths, form separate WCl₆ groups, and the shortest contact between those is Cl–Cl at 3.68 Å.", "Formation energy: −0.975 eV per atom, from bcc W (space group Im-3m) and Cl₂ molecules.", "Magnetism: no moments.", "r²SCAN had relaxed the crystal to 27.62 Å³ per atom.", "Band gap (r²SCAN0): 3.66 eV, indirect, from the zone-boundary point k = (0, 0.5, 1) to Γ. The least direct gap is 3.75 eV, at the zone-boundary point k = (0, 0.5, 1). On this structure r²SCAN's gap is 2.00 eV, and its least direct gap is 2.08 eV. Here k is in the reciprocal axes of the conventional cell. r²SCAN0 is meant for wide gaps. In our tests, those that it put under 5 eV were 0.8 eV too wide on average."]}, "run_times": {"this_calculation": ["r²SCAN single point, 3 runs (7 atoms): from 3 s (3×3×3 k-mesh) to 6 s (6×6×6 k-mesh) on 4 vCPUs (AMD EPYC), summing to 14 s.", "r²SCAN relaxation (7 atoms, 4×4×4 k-mesh, 7 steps): 7 s on 4 vCPUs (AMD EPYC).", "r²SCAN relaxation (7 atoms, 6×6×6 k-mesh, 2 steps): 7 s on 16 vCPUs (Intel Xeon).", "r²SCAN0 relaxation (7 atoms, 3×3×3 k-mesh, 6 steps): 18 s on 16 vCPUs (AMD EPYC).", "r²SCAN single point with band energies, 2 runs (7 atoms, 4×4×4 k-mesh): 4 s (bands at 25 k-points) and 6 s (bands at 68 k-points) on 4 vCPUs (AMD EPYC).", "r²SCAN0 single point with band energies (7 atoms, 4×4×4 k-mesh, bands at 3 k-points): 18 s on 16 vCPUs (Intel Xeon).", "Together these used 14 vCPU-minutes."]}}